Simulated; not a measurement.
{"formula": "Y2AuGe", "space_group": "Amm2", "property": "electric field gradients and quadrupole couplings", "method": {"name": "r²SCAN", "program": "dft", "known_error": "These runs use's own PAW data, which differ from the ground state's."}, "notes": ["The gradients are for atoms at rest. Vzz is the tensor's principal value of largest size. A coupling is the size of eQVzz/h, for the isotope's tabulated quadrupole moment Q (Stone, IAEA, INDC(NDS)-0833, 2021). A site's number counts its element's sites in the structure's order.", "Spin–orbit coupling is left out, which can move the gradients at and beside Au. In our tests it moved some heavy elements' by next to nothing, and Bi's in Bi₂Se₃ by over half."], "caution": "Some of these results are doubtful; see the notes after them.", "structure": {"cell": {"a": 4.272, "b": 4.09, "c": 10.872}, "sites": [["Y", "2a", 0, 0, 0], ["Y", "2b", 0.5, 0, 0.2758], ["Au", "2a", 0, 0, 0.7233], ["Ge", "2b", 0.5, 0, 0.5541]], "relaxed_in": "r²SCAN", "starting_structure": "a calculated one from the Open Quantum Materials Database"}, "values": {"sites": {"Y1": {"Vzz_1e21_V_per_m2": -1.05, "asymmetry": 0.67}, "Y2": {"Vzz_1e21_V_per_m2": -3.65, "asymmetry": 0.17}, "Au": {"Vzz_1e21_V_per_m2": -10.6, "asymmetry": 0.51, "Vzz_axis": "along c (towards a neighbouring Y)", "isotope": "197Au", "quadrupole_coupling_size_MHz": 141, "highest_NQR_line_MHz": 73.3}, "Ge": {"Vzz_1e21_V_per_m2": -5.43, "asymmetry": 0.19, "isotope": "73Ge", "quadrupole_coupling_size_MHz": 25.8, "highest_NQR_line_MHz": 4.28}}}, "ground_state": {"method": "r²SCAN", "program": "dft", "energy_above_hull_meV_per_atom": 0, "magnetic_order": "none"}, "notes_on_the_results": {"notes": ["By Löwdin's projections in the DFT code, Au's d orbitals hold 9.53 electrons, and dxy + dx²−y² − (dxz + dyz)/2 − dz² is +0.01, with z along the axis of Vzz. These counts move charge from anions to cations, so they compare only between sites with like neighbours, and to about 0.03 electron. A positive imbalance makes Vzz more positive, but uneven p orbitals, which aren't counted, often outweigh it.", "The gradient at Au is less sure than the known error says. Those of linear gold(I) were 11 to 38% too small, and those of square-planar gold(III) up to 1.9 mm/s off, most of all where the measured one is near zero.", "At Y1, Y2 and Ge, a coarser mesh of k-points may change the gradient by up to a quarter, or by 0.04 × 10²¹ V/m² where it is small."]}, "run_times": {"this_property": ["r²SCAN single point with electric field gradients (4 atoms, 11,172 k-points): 5.8 min on 4 vCPUs (Intel Xeon).", "r²SCAN single point with electric field gradients on a coarser k-mesh as a check (4 atoms, 4,200 k-points): 58 s on 4 vCPUs (Intel Xeon).", "r²SCAN single point (4 atoms, 2,160 k-points): 43 s on 4 vCPUs (AMD EPYC).", "Together these used 30 vCPU-minutes."]}}